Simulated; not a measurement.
{"series": "Co(Cp)* + H* → Co* + CpH* (CpH is cyclopentadiene, C5H6) (Cp is cyclopentadienyl, C5H5), on the clean faces of conductors", "what_changes": "the face", "about": "These values are gathered from the members' own records, and the series may have further members that aren't given here. A pair of members is compared in the methods that have both. The methods disagree on it if two put it in opposite orders, each by more than any stated margin, and it's otherwise too close to tell if one is within that margin. Signs are counted likewise. A percentage is null where the mean size is within the margin. Agreement between methods doesn't show that they're right.", "quantities": [{"quantity": "the reaction's energy, in eV", "methods_and_checks": ["Plane-wave PAW DFT. rev-vdW-DF2 made the structures and vibrations, from starts that learned potentials proposed, and r²SCAN+rVV10, optB88-vdW and RPBE are single points on those structures. optB88-vdW is close kin to rev-vdW-DF2, so their agreement shows little, and RPBE has no dispersion, so it binds large fragments too weakly. A star marks what is adsorbed. Each fragment is alone in its cell on a clean face, where a film that grows is crowded and rough. Energies are electronic, with no zero-point energy unless they say so. Against 9 binding energies of H, O and small molecules on Ru, Rh and Ir, derived from measurements, the mean absolute error was 0.33 eV (29% of the mean size) in rev-vdW-DF2, 0.49 (43%) in r²SCAN+rVV10, 0.33 (29%) in optB88-vdW and 0.29 (25%) in RPBE. In rev-vdW-DF2, all of them were too strong. RPBE's error is mostly that of NH₃ and two alkanes, which it binds too weakly or not at all. In rev-vdW-DF2, 7 differences between them of over 0.2 eV (0.61 on average) were 25% off, and 100% had the right sign. So rev-vdW-DF2 missed our pass mark (0.2 eV and 25%, with differences under 50% off and 85% right in sign). Trends between faces are barely tested. No measured case had a halogen, a precursor or a large ligand, or was on Mo or a compound. In all 26 whole reactions that were checked against tabulated enthalpies (of metal halides, carbonyls and RuO₄), all four methods put the way from the gaseous precursor to the film too far uphill, by a mean 1.6 to 1.9 eV a molecule (47% to 57% of the mean size). Their spread doesn't show this error, and how it's shared among the steps is unknown."], "members": [{"member": "Co(0001)", "rev-vdW-DF2": 0.7, "r²SCAN+rVV10": 0.71, "optB88-vdW": 0.79, "RPBE": 1.2}, {"member": "CoAl(110)", "note": "Co(Cp)* has a moment, but r²SCAN+rVV10 would make the whole slab a magnet. So that method ran without spin, and its energy includes rev-vdW-DF2's change with spin, of -0.06 eV. Co(Cp)* has a moment in RPBE that differs from rev-vdW-DF2's by over 2 μB, so that energy may include the slab's own magnetism. Co* has a moment, but r²SCAN+rVV10 would make the whole slab a magnet. So that method ran without spin, and its energy includes rev-vdW-DF2's change with spin, of -0.68 eV. Co* has a moment in RPBE that differs from rev-vdW-DF2's by over 2 μB, so that energy may include the slab's own magnetism. Co* had the program's warning on its electronic state: unconfirmed state.", "rev-vdW-DF2": 0.8, "optB88-vdW": 0.9, "RPBE": 1.11}, {"member": "CoSi(100)", "note": "Co* has a moment, but r²SCAN+rVV10 would make the whole slab a magnet. So that method ran without spin, and its energy includes rev-vdW-DF2's change with spin, of -0.08 eV.", "rev-vdW-DF2": 1.49, "r²SCAN+rVV10": 1.79, "optB88-vdW": 1.47, "RPBE": 1.51}, {"member": "CoSi₂(110)", "rev-vdW-DF2": -0.64, "r²SCAN+rVV10": -0.63, "optB88-vdW": -0.74, "RPBE": -0.81}, {"member": "CoSi₂(111)", "rev-vdW-DF2": 0.98, "r²SCAN+rVV10": 0.89, "optB88-vdW": 0.96, "RPBE": 1.22}]}, {"quantity": "the barrier, as the rise from the reactants to the highest of them, the top and the products, in eV"}]}